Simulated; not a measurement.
{"formula": "Sc3Ru2PtGa3", "space_group": "P-62m", "property": "electric field gradients and quadrupole couplings", "method": {"name": "r²SCAN", "program": "dft", "known_error": "These runs use's own PAW data, which differ from the ground state's."}, "notes": ["The gradients are for atoms at rest. Vzz is the tensor's principal value of largest size. A coupling is the size of eQVzz/h, for the isotope's tabulated quadrupole moment Q (Stone, IAEA, INDC(NDS)-0833, 2021).", "Spin–orbit coupling is left out, which can move the gradients at and beside Pt. In our tests it moved some heavy elements' by next to nothing, and Bi's in Bi₂Se₃ by over half.", "We haven't compared a gradient at Pt with measurement, so the known error doesn't cover it."], "caution": "Some of these results are doubtful; see the notes after them.", "values": {"sites": {"Sc": {"Vzz_1e21_V_per_m2": 1.29, "asymmetry": 0.26, "isotope": "45Sc", "quadrupole_coupling_size_MHz": 6.84, "highest_NQR_line_MHz": 1.46}, "Ru": {"Vzz_1e21_V_per_m2": 6.01, "asymmetry": 0.0, "isotope": "101Ru", "quadrupole_coupling_size_MHz": 66.9, "highest_NQR_line_MHz": 20.1}, "Pt": {"Vzz_1e21_V_per_m2": 25.6, "asymmetry": 0.0, "Vzz_axis": "along c"}, "Ga": {"Vzz_1e21_V_per_m2": 4.19, "asymmetry": 0.25, "isotope": "69Ga", "quadrupole_coupling_size_MHz": 17.3, "highest_NQR_line_MHz": 8.74}}}, "structure": {"cell": {"a": 7.093, "c": 3.486}, "sites": [["Sc", "3f", 0.3981, 0, 0], ["Ru", "2d", "1/3", "2/3", 0.5], ["Pt", "1a", 0, 0, 0], ["Ga", "3g", 0.727, 0, 0.5]], "relaxed_in": "r²SCAN", "starting_structure": "a calculated one from the Open Quantum Materials Database"}, "ground_state": {"method": "r²SCAN", "program": "dft", "energy_above_hull_meV_per_atom": 76, "magnetic_order": "none"}, "notes_on_the_results": {"notes": ["By Löwdin's projections in the DFT code, Pt's d orbitals hold 8.98 electrons, and dxy + dx²−y² − (dxz + dyz)/2 − dz² is +0.03, with z along the axis of Vzz. These counts move charge from anions to cations, so they compare only between sites with like neighbours, and to about 0.03 electron. A positive imbalance makes Vzz more positive, but uneven p orbitals, which aren't counted, often outweigh it.", "The gradient at Pt is what is left of large parts that cancel.", "At Sc, Ru and Ga, a coarser mesh of k-points may change the gradient by up to a quarter, or by 0.04 × 10²¹ V/m² where it is small."]}, "run_times": {"this_property": ["r²SCAN single point with electric field gradients (9 atoms, 3,312 k-points): 56 s on 4 vCPUs (Intel Xeon).", "r²SCAN single point with electric field gradients on a coarser k-mesh as a check (9 atoms, 1,458 k-points): 98 s on 4 vCPUs (Intel Xeon).", "r²SCAN single point (9 atoms, 686 k-points): 34 s on 4 vCPUs (AMD EPYC).", "Together these used 13 vCPU-minutes."]}}